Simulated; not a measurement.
{"step": "Si–H → bare Si + H on a nearby anion", "site": "a dangling bond on Si, backed by two O and one Si", "place": "0.9 Å into the amorphous SiO₂ from interface 1, Si(001) under SiO₂", "stack": "SiO₂ on Si(001) (model 2)", "series": ["H that leaves one passivated site, to end on a nearby anion (at H134, a dangling bond on Si, backed by two O and one Si) in a stack of SiO₂ on Si(001) (model 2), by the charge", "the step X–H → bare X + H on a nearby anion (X is the site's own atom), at the dangling bonds in a stack of SiO₂ on Si(001) (model 2)"], "model": "The clean cell has 257 atoms and is 12.2 × 12.2 Å in the plane. It repeats 18 Å of Si and 12 Å of amorphous SiO₂, with no vacuum. In the plane the Si has r²SCAN's lattice constant (a = 5.444 Å). The film is one small, fully bonded network of about 2.2 g/cm³, which stands in for the glass. The channel's atoms with one, two and three bonds to O number 5, 4 and 3 at interface 1, and 3, 4 and 5 at interface 2. The cell is one of 48 networks that were annealed by switching bonds under a model of springs, with six H atoms on chosen sorts of site. The learned potential PET-MAD relaxed the lowest, and r²SCAN chose among eight for a low energy, a clean gap, a small field in the channel and a usual density. The cell was aged until 47 anneals and pushes with PET-MAD proposed nothing that r²SCAN put 0.01 eV lower. r²SCAN then relaxed its atoms and its period. A real interface has many local structures, and this is only one.", "method": "Plane-wave PAW DFT in our DFT code, with waves that fade out about a cutoff of 510 eV and end at 561, the one k-point (¼, ¼, ¼) and 0.01 eV of Gaussian smearing. A model of springs sketched routes for this step, with its possible partners and the sides from which they meet. A learned potential followed those, and proposed 4 routes. The meta-GGA r²SCAN took a single point at each one's top, and relaxed the ends of each, with all atoms free in a fixed lattice. It ran a climbing-image nudged elastic band of five inner images on 2 of them, and the one with about the lowest top is given, with a preference for the named bonds and for low ends. The screened hybrid HSE06 then relaxed that route's ends and band again. The values in the double range-separated hybrid HISS are single points on HSE06's structures. The values in the GGA RPBE are single points on r²SCAN's structures. The periodic images of each stage's fitted dipole are removed by this study's own model of layered dielectrics. Every functional's start, top and end were solved with a search for lower electronic states. This is one step at one site of one model, and another mechanism can be lower. The energies have no vibrations, tunnelling or temperature.", "known_errors": "Against 10 measured activation energies of H₂'s reaction with dangling bonds and of the H's loss, with zero-point terms, HSE06 was 0.35 eV off on average (16% of their size). That missed our marks, but beat predicting no change between like cases. The others' mean misses were: HISS 0.36 eV (17%), r²SCAN 0.39 eV (18%). At the Si and Ge of a channel, its barriers counted from H₂ in the gas were on average 0.33 eV too low (21%), and its energies to free an H atom 0.48 eV too high (18%). Some of the measured barriers count from H₂ dissolved in the oxide, which could move that first error by 0.1 eV (6%) either way. Those are all in Si, SiGe, SiC or SiO₂, and no other material's, passivant's or step's energy was checked. In 162 cases drawn at random, a wider search from another seed found a top over 0.1 eV lower in r²SCAN for 11, by up to 1.05 eV (65% of its barrier). In 124 cases, VASP's r²SCAN barrier on the same structures differed by 0.01 eV on average (0.9%).", "conventions": "The reaction energy is the end's less the start's. Each is this route's own local minimum, with the reactants or the products side by side, and their lowest form can lie well under it. Atoms keep their numbers in the clean stack, but for added ones and the site's own H, which follow those, and z runs across the layers. Each near atom is given in one periodic image, so a bond may cross the cell's edge. An IAO charge is an atom's charge in our DFT code's intrinsic atomic orbitals.", "bonds_in_HSE06": {"broken": ["Si133–H258"], "formed": ["O215–H258"]}, "barrier_eV": {"HSE06": 3.56, "HISS": 3.88, "r²SCAN": 3.53, "RPBE": 3.27}, "reverse_barrier_eV": {"HSE06": 1.04, "HISS": 1.12, "r²SCAN": 0.92, "RPBE": 0.94}, "reaction_energy_eV": {"HSE06": 2.53, "HISS": 2.76, "r²SCAN": 2.61, "RPBE": 2.33}, "agreement_of_the_functionals": {"spread_of_the_barrier": "0.61 eV, or 17% of HSE06's barrier", "all_give_the_reaction_energy_one_sign": true}, "paths": {"HSE06": {"distance_along_it_angstrom": [0.0, 0.91, 1.81, 2.66, 3.4, 4.31, 5.15], "uncorrected_energy_eV": [0.0, 0.51, 3.56, 2.84, 2.76, 2.6, 2.53], "lengths_angstrom": {"Si133–H258": [1.48, 1.49, 1.66, 2.41, 2.5, 2.56, 2.57], "O215–H258": [2.51, 2.18, 1.21, 0.96, 0.96, 0.97, 0.97]}}, "r²SCAN": {"distance_along_it_angstrom": [0.0, 0.84, 1.82, 2.57, 3.34, 4.39, 4.98], "uncorrected_energy_eV": [0.0, 0.4, 3.53, 2.96, 2.82, 2.65, 2.61], "lengths_angstrom": {"Si133–H258": [1.48, 1.48, 1.67, 2.36, 2.52, 2.59, 2.58], "O215–H258": [2.51, 2.23, 1.21, 0.97, 0.97, 0.97, 0.97]}}}, "hydrogen's_vibrations_in_r²SCAN": {"moving_atoms_with_all_others_held": ["H258"], "harmonic_modes_per_cm": {"start": [807, 840, 2182], "top": ["1320i", 808, 1775], "end": [328, 966, 3594]}, "zero_point_energy_to_add_eV": {"barrier": {"H": -0.077, "D": -0.055}, "reverse_barrier": {"H": -0.143, "D": -0.101}, "reaction_energy": {"H": 0.066, "D": 0.046}}}, "rates": {"about": "Estimates as (kT/h) exp(−barrier/kT), with any zero-point term above, and with no entropy or tunnelling. They are for atoms that already lie as at that end, so the supply of a reactant isn't in them. A barrier under 0.15 eV has none, nor has a path with no top between its ends, or an end that is held or that lies over a dip. The isotope ratio is from the harmonic partition functions of the modes above. An error of 0.1 eV is a factor of 18 at 125 °C, and of 6 at 400 °C.", "forward at 125 °C": {"log10_per_second": {"HSE06": -31.2, "HISS": -35.2, "r²SCAN": -30.8, "RPBE": -27.5}, "spread_in_decades": 7.7, "rate_over_that_with_D_for_every_moving_H": 2.1}, "forward at 400 °C": {"log10_per_second": {"HSE06": -12.9, "HISS": -15.3, "r²SCAN": -12.7, "RPBE": -10.8}, "spread_in_decades": 4.5, "rate_over_that_with_D_for_every_moving_H": 1.7}, "reverse at 125 °C": {"log10_per_second": {"HSE06": 1.6, "HISS": 0.6, "r²SCAN": 3.1, "RPBE": 2.8}, "spread_in_decades": 2.5, "rate_over_that_with_D_for_every_moving_H": 4.0}, "reverse at 400 °C": {"log10_per_second": {"HSE06": 6.4, "HISS": 5.8, "r²SCAN": 7.3, "RPBE": 7.2}, "spread_in_decades": 1.5, "rate_over_that_with_D_for_every_moving_H": 2.5}}, "electrons_in_HSE06": {"gap of Si, eV": 1.13, "start": {"iao_charges": {"H258": -0.16, "Si133": 1.17, "O215": -0.91}}, "top": {"iao_charges": {"H258": 0.25, "Si133": 0.71, "O215": -0.83}, "localised orbitals over the valence edge of Si": [{"eV": -0.54, "spin": "both", "filling": 1.0, "largest_shares": {"Si133": 0.16, "H258": 0.12, "Si126": 0.08, "O215": 0.07}}]}, "end": {"iao_charges": {"H258": 0.43, "Si133": 0.62, "O215": -0.76}, "localised orbitals over the valence edge of Si": [{"eV": -0.25, "spin": "both", "filling": 1.0, "largest_shares": {"Si133": 0.3, "Si126": 0.17, "O234": 0.04}}]}}, "ends_in_HSE06": {"start": [{"atom": "H258", "bonds_angstrom": {"Si133": 1.48}}, {"atom": "Si133", "bonds_angstrom": {"H258": 1.48, "O234": 1.637, "O215": 1.645, "Si126": 2.45}, "bond_angles_degrees": [102.7, 105.2, 106.6, 109.3, 115.0, 116.8]}, {"atom": "O215", "bonds_angstrom": {"Si153": 1.62, "Si133": 1.645}, "bond_angles_degrees": [132.1]}], "end": [{"atom": "H258", "bonds_angstrom": {"O215": 0.966}}, {"atom": "Si133", "bonds_angstrom": {"O234": 1.67, "O215": 2.049, "Si126": 2.603}, "bond_angles_degrees": [91.6, 105.0, 110.1]}, {"atom": "O215", "bonds_angstrom": {"H258": 0.966, "Si153": 1.681, "Si133": 2.049}, "bond_angles_degrees": [112.2, 121.9, 124.8]}]}, "near_atoms_in_HSE06_angstrom": {"start": {"H258": [-1.06, 0.57, -0.16], "O215": [0.71, -0.8, -1.29], "Si133": [-0.84, -0.25, -1.37], "Si153": [2.12, -0.02, -1.18], "O234": [-1.87, -1.52, -1.22], "O211": [1.81, 1.5, -1.57], "O225": [2.86, -0.01, 0.25], "O244": [-1.06, 3.04, -0.47], "O246": [-1.81, -2.68, 1.2], "Si9": [-2.74, -2.3, -0.08], "Si126": [-1.38, 1.3, -3.18], "O226": [3.2, -0.6, -2.2], "Si140": [0.0, 3.98, 0.3], "Si146": [-2.11, 2.95, -1.7], "H141": [-0.18, 3.84, 1.75], "O247": [0.13, -4.17, 0.26], "O243": [-4.05, -1.4, 0.27], "Si2": [-0.78, -3.88, 1.58], "O207": [3.59, -2.29, 1.11], "O220": [-3.59, 2.71, -1.09], "O256": [-0.25, -2.01, -4.31], "Si5": [3.36, -1.38, -3.61], "Si120": [1.28, -1.55, -4.87], "Si161": [0.78, -5.46, -0.48], "O183": [1.0, -5.3, -2.09]}, "top, those over 0.1 Å from the start": {"H258": [0.0, 0.0, 0.0], "O215": [0.69, -0.63, -0.78], "Si133": [-1.13, -0.12, -1.21], "Si153": [2.19, 0.01, -1.06], "O211": [1.99, 1.46, -1.68], "O225": [3.04, 0.17, 0.29], "O226": [3.02, -0.87, -2.08], "O207": [3.55, -2.19, 1.16]}, "end, those over 0.1 Å from the start": {"H258": [0.77, -1.84, -0.98], "O215": [0.78, -0.89, -1.11], "Si133": [-1.09, -0.06, -0.98], "Si153": [2.22, -0.01, -1.11], "O234": [-1.81, -1.56, -1.12], "O211": [1.72, 1.44, -1.5], "O225": [2.96, 0.03, 0.29]}}, "other_routes_in_r²SCAN": ["Its end relaxed to the start's bonds, or most of the way.", "Its top lies 0.21 eV under the given one's, and in it Si126–Si133 also breaks."], "run_times": ["r²SCAN relaxation in our DFT code (257 atoms): 65 s on 16 vCPUs (AMD EPYC).", "r²SCAN single point with a search for lower states in our DFT code, 4 runs (257 atoms): 113 to 379 s each on 16 vCPUs (AMD EPYC, AMD EPYC 9R45, Intel Xeon).", "sketches of the reaction's routes from a model of springs: 3 s on 2 vCPUs (Intel Xeon).", "searches for saddles and their ends with a learned potential, and not DFT (257 atoms): 28 s on one shared H100.", "r²SCAN single point in our DFT code, 4 runs (257 atoms): 33 to 68 s each on 16 vCPUs (AMD EPYC, Intel Xeon).", "r²SCAN relaxation of a reaction's end in our DFT code, 8 runs (257 atoms): 73 to 804 s each on 16 vCPUs (AMD EPYC, Intel Xeon, Intel Xeon 6975P-C).", "r²SCAN elastic band in our DFT code, 2 runs (257 atoms): 1,603 to 1,972 s each on 16 vCPUs (Intel Xeon, Intel Xeon Platinum 8488C).", "HSE06 relaxation in our DFT code (257 atoms): 22 s on one H200.", "HSE06 single point with a search for lower states in our DFT code (257 atoms): 37 s on one H200.", "HSE06 relaxation of a reaction's end in our DFT code, 2 runs (257 atoms): 390 to 597 s each on 16 vCPUs (Intel Xeon).", "HSE06 elastic band in our DFT code (257 atoms): 2,690 s on 32 vCPUs (AMD EPYC).", "HSE06 single point with a search for lower states in our DFT code, 3 runs (257 atoms): 787 to 1,108 s each on 32 vCPUs (AMD EPYC, Intel Xeon).", "HISS single point with a search for lower states in our DFT code, 3 runs (257 atoms): 716 to 2,037 s each on 32 vCPUs (Intel Xeon).", "HISS single point with a search for lower states in our DFT code (257 atoms): 46 s on one H200.", "RPBE single point with a search for lower states in our DFT code, 4 runs (257 atoms): 91 to 197 s each on 16 vCPUs (AMD EPYC, AMD EPYC 9755, Intel Xeon 6975P-C).", "r²SCAN displacements of hydrogen in our DFT code, 3 runs (257 atoms): 235 to 326 s each on 16 vCPUs (Intel Xeon, Intel Xeon 6975P-C)."]}